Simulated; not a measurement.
{"formula": "CsAgCdCl4", "space_group": "P2_1/m", "property": "electric field gradients and quadrupole couplings", "method": {"name": "r²SCAN+rVV10", "program": "dft", "known_error": "In our tests on 74 crystals, 83 quadrupole couplings of various elements lay typically 10% from the measured ones, and within 25% four times in five, though small ones can be far off."}, "notes": ["The gradients are for atoms at rest. Vzz is the tensor's principal value of largest size. A coupling is the size of eQVzz/h, for the isotope's tabulated quadrupole moment Q (Stone, IAEA, INDC(NDS)-0833, 2021). A site's number counts its element's sites in the structure's order.", "The remaining notes are on the crystal's structure and ground state.", "r²SCAN+rVV10 puts Cu's and Ag's filled d levels too high, so such a compound's gap is typically 1 to 2 eV too narrow, and can close."], "caution": "Some of these results are doubtful; see the notes after them.", "structure": {"cell": {"a": 6.381, "b": 7.131, "c": 9.326, "beta": 106.02}, "sites": [["Cs", "2e", 0.2457, 0.25, 0.0583], ["Ag", "2e", 0.1447, 0.25, 0.5124], ["Cd", "2e", 0.7721, 0.25, 0.6649], ["Cl", "2e", 0.4952, 0.25, 0.4272], ["Cl", "2e", 0.6683, 0.25, 0.8993], ["Cl", "4f", 0.0619, -0.0025, 0.7079]], "relaxed_in": "r²SCAN+rVV10", "starting_structure": "a calculated one from the Alexandria database"}, "values": {"sites": {"Cs": {"Vzz_1e21_V_per_m2": -2.46, "asymmetry": 0.21, "isotope": "133Cs", "quadrupole_coupling_size_MHz": 0.204, "highest_NQR_line_MHz": 0.044}, "Ag": {"Vzz_1e21_V_per_m2": 3.94, "asymmetry": 0.7}, "Cd": {"Vzz_1e21_V_per_m2": 7.12, "asymmetry": 0.8}, "Cl1": {"Vzz_1e21_V_per_m2": 9.62, "asymmetry": 0.91, "Vzz_axis": "towards a neighbouring Cd", "isotope": "35Cl", "quadrupole_coupling_size_MHz": 19.0, "highest_NQR_line_MHz": 10.7}, "Cl2": {"Vzz_1e21_V_per_m2": 10.3, "asymmetry": 0.12, "Vzz_axis": "towards a neighbouring Cd", "isotope": "35Cl", "quadrupole_coupling_size_MHz": 20.3, "highest_NQR_line_MHz": 10.2}, "Cl3": {"Vzz_1e21_V_per_m2": 5.29, "asymmetry": 0.28, "Vzz_axis": "towards a neighbouring Cd", "isotope": "35Cl", "quadrupole_coupling_size_MHz": 10.4, "highest_NQR_line_MHz": 5.29}}}, "ground_state": {"method": "r²SCAN+rVV10", "program": "dft", "energy_above_hull_meV_per_atom": 82, "magnetic_order": "none"}, "notes_on_the_results": {"notes": ["By Löwdin's projections, Cl1's p orbital along the axis of Vzz holds 1.78 electrons, and the two across it 1.92 each on average; Cl2's p orbital along the axis of Vzz holds 1.78 electrons, and the two across it 1.89 each on average; Cl3's p orbital along the axis of Vzz holds 1.83 electrons, and the two across it 1.88 each on average. These counts move charge from anions to cations, so they compare only between sites with like neighbours, and to about 0.03 electron. In our tests an imbalance of under 0.2 electron followed the gradient poorly.", "Where the asymmetry is near 1, Vzz's sign and axis say little."]}, "run_times": {"this_property": ["r²SCAN+rVV10 single point with electric field gradients (14 atoms, 90 k-points): 14 s on 16 vCPUs (Intel Xeon).", "r²SCAN+rVV10 single point (14 atoms, 90 k-points): 78 s on 16 vCPUs (Intel Xeon).", "Together these used 25 vCPU-minutes."]}}